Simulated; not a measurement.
{"pair": "Cl–Pt", "atomic_numbers": [17, 78], "series": ["Short-range repulsion between Cl and another atom", "Short-range repulsion between Pt and another atom"], "about": "The energy of two neutral atoms as they're pushed together, over that of the separate atoms in the same method. It sets how an ion scatters and slows in plasma etching, sputtering and implantation. Each value is that of the lowest electronic state found with the nuclei at rest. A real collision can be too fast to stay in that state, and can eject electrons, and in a solid the neighbours change the last few eV.", "method": "All-electron calculations in PySCF, spin-unrestricted, with scalar relativity (spin-free X2C), Gaussian nuclei, density fitting and no spin–orbit coupling. The basis is Dyall's uncontracted all-electron triple-zeta one, to which we added even-tempered diffuse functions, and d and f functions in its gaps. It has no counterpoise correction. Of the functionals, r²SCAN is the main one, and only ωB97M-V has a term for dispersion.", "search": "At each distance r²SCAN searched the spins and the numbers of filled σ, π, δ and φ orbitals, in the like double-zeta basis, with real orbitals and the symmetry C2v. It moved one electron at a time, tried the neighbouring distances' configurations and orbitals, and tried opposite spins on the two atoms. The other methods ranked up to twelve of its configurations within 2 eV of its lowest, in that basis. Its own lowest few and each of theirs were then run in the triple-zeta basis, where each method gives its lowest. They all start from r²SCAN's orbitals, so they can miss a state that it puts higher or lacks, as where Hartree–Fock would part the two spins further, or slide into another of the same symmetry. No solution's stability was tested, so one may be a saddle point, and too high. For each free atom, up to eight within 2 eV were run in every method. A d-block atom was also run from every high-spin filling of its s and d orbitals, and of their hybrids. Under about 100 eV, Hartree–Fock then made a like search of its own for the pair, and gives the lower of its two results. MP2 and CCSD(T) weren't run on that search's states.", "correlated_methods": "CCSD(T) is unrestricted MP2 in the triple-zeta basis, plus the difference between CCSD(T) and MP2 in the double-zeta one, without its highest empty orbitals. For the pair it's the lowest over the configurations that are lowest in r²SCAN, ωB97M-V or MP2. A run with an amplitude over 0.6 has broken down, and isn't counted, for the pair or for an atom. CCSD(T) also needs the same Hartree–Fock determinant in both bases. So under 100 eV it isn't given where a jump in the difference between their MP2 correlation energies suggests otherwise, as at about 0.2% of points. MP2 and CCSD(T) correlate the outer 17 of the 95 electrons, and are given only at distances where a gap still lies between those and the rest. In MP2 tests of four heavy pairs that freeze shallow shells, that raised the repulsion by up to 4% at 20 to 110 eV, and by up to 16% at a few eV.", "formulas": "ZBL, Kr–C and Molière aren't calculations of this pair. They're the general screened Coulomb formulas that simulators of sputtering and implantation use, with the last two on Firsov's screening length, as in SDTrimSP's manual (Mutzke et al., report IPP 2019-02).", "numerical_checks": "A sample of 89 pairs was searched again, about twice as widely. Atoms with open d shells are the hardest to search, and there is one such atom in 39 of those pairs, and two in 14. Of the sample's 1845 distances, the second search was over 0.05 eV lower at 5 (at worst by 0.08 eV, for Mg–La at 2.2 Å, or 4% of its energy of 2.11 eV), and the first at 4 (at worst by 0.12 eV, for Br–Zr at 2 Å, or 7.1% of its energy of -1.67 eV). At 24 test geometries of 12 pairs, a much finer grid, exact integrals on the same density, and dropping fewer nearly dependent functions each moved r²SCAN's repulsion by at most 0.004 eV, and at most 0.7%.", "lab_check": "This sort of pair hasn't been checked against measurements, which we have only for pairs of noble gases. Pairs of noble gases missed our check against 26 curves of 14 pairs, which were fitted to the scattering of fast beams between 1954 and 1974, and mostly come from one review (Leonas, Sov. Phys. Usp. 15, 266 (1973)). At the middles of those curves, from 0.4 to 78 eV, r²SCAN's closest approach is off by a mean 5.4% (the mark was 5%, the signed mean is +3.7% and the worst 13%), CCSD(T)'s by 5.4% and the ZBL formula's by 9.7%. In its changes between pairs, of a mean 0.61 Å, r²SCAN is off by 21% (the mark was a third), with the right sign in 219 of the 222 over 0.1 Å.", "doubts": ["All the methods lack spin–orbit coupling, which is strong in Pt. In rough tests of six pairs with W, Pt, Pb or Bi (smeared r²SCAN without spin, in the double-zeta basis), it raised the repulsion by 8 to 48% at 2 to 5 eV, and moved it by up to 5% near 35 eV, and by at most 0.6% over 200 eV. So the last few eV are probably too low, and the free atom's spin needn't be the real one's."], "free_atoms_in_r²SCAN": {"Cl": {"spin": 1, "highest_filled_level_eV": -8.44}, "Pt": {"spin": 2, "highest_filled_level_eV": -5.54}}, "energies_eV": [{"distance_Å": 0.3, "r²SCAN": 7715.7, "LDA": 7698.9, "PBE0": 7712.1, "ωB97M-V": 7715.6, "Hartree–Fock": 7721.3, "ZBL": 8340.3, "Kr–C": 7757.9, "Molière": 8225.7}, {"distance_Å": 0.35, "r²SCAN": 5179.1, "LDA": 5164.4, "PBE0": 5176.2, "ωB97M-V": 5179.4, "Hartree–Fock": 5184.8, "ZBL": 5602.8, "Kr–C": 5194.0, "Molière": 5760.0}, {"distance_Å": 0.4, "r²SCAN": 3587.3, "LDA": 3574.6, "PBE0": 3585.0, "ωB97M-V": 3587.7, "Hartree–Fock": 3592.7, "ZBL": 3894.6, "Kr–C": 3590.4, "Molière": 4159.6}, {"distance_Å": 0.45, "r²SCAN": 2534.0, "LDA": 2523.5, "PBE0": 2532.4, "ωB97M-V": 2534.4, "Hartree–Fock": 2538.4, "MP2": 2535.5, "CCSD(T)": 2536.4, "ZBL": 2782.3, "Kr–C": 2546.8, "Molière": 3070.6}, {"distance_Å": 0.5, "r²SCAN": 1829.6, "LDA": 1820.7, "PBE0": 1828.5, "ωB97M-V": 1830.1, "Hartree–Fock": 1833.5, "MP2": 1830.7, "CCSD(T)": 1831.5, "ZBL": 2032.6, "Kr–C": 1845.7, "Molière": 2303.6}, {"distance_Å": 0.6, "r²SCAN": 1018.9, "LDA": 1012.0, "PBE0": 1018.5, "ωB97M-V": 1019.7, "Hartree–Fock": 1023.3, "MP2": 1020.1, "CCSD(T)": 1020.9, "ZBL": 1142.8, "Kr–C": 1020.5, "Molière": 1341.6}, {"distance_Å": 0.7, "r²SCAN": 602.0, "LDA": 596.4, "PBE0": 601.9, "ωB97M-V": 602.8, "Hartree–Fock": 606.7, "MP2": 603.3, "CCSD(T)": 604.2, "ZBL": 677.2, "Kr–C": 594.8, "Molière": 806.3}, {"distance_Å": 0.8, "r²SCAN": 360.5, "LDA": 356.0, "PBE0": 360.6, "ωB97M-V": 361.3, "Hartree–Fock": 365.2, "MP2": 361.3, "CCSD(T)": 362.4, "ZBL": 417.2, "Kr–C": 360.4, "Molière": 495.3}, {"distance_Å": 0.9, "r²SCAN": 217.5, "LDA": 213.8, "PBE0": 217.6, "ωB97M-V": 218.1, "Hartree–Fock": 221.5, "MP2": 217.6, "CCSD(T)": 218.6, "ZBL": 264.9, "Kr–C": 224.8, "Molière": 309.2}, {"distance_Å": 1.0, "r²SCAN": 132.6, "LDA": 129.5, "PBE0": 132.9, "ωB97M-V": 133.5, "Hartree–Fock": 136.9, "MP2": 132.2, "CCSD(T)": 133.4, "ZBL": 172.5, "Kr–C": 143.2, "Molière": 195.4}, {"distance_Å": 1.1, "r²SCAN": 81.33, "LDA": 78.66, "PBE0": 81.61, "ωB97M-V": 82.15, "Hartree–Fock": 85.43, "MP2": 80.61, "CCSD(T)": 81.94, "ZBL": 114.8, "Kr–C": 92.71, "Molière": 124.8}, {"distance_Å": 1.2, "r²SCAN": 49.78, "LDA": 47.43, "PBE0": 50.09, "ωB97M-V": 50.6, "Hartree–Fock": 53.84, "MP2": 49.03, "CCSD(T)": 50.33, "ZBL": 77.9, "Kr–C": 60.77, "Molière": 80.36}, {"distance_Å": 1.3, "r²SCAN": 29.84, "LDA": 27.75, "PBE0": 30.18, "ωB97M-V": 30.66, "Hartree–Fock": 33.84, "MP2": 29.18, "CCSD(T)": 30.39, "ZBL": 53.78, "Kr–C": 40.22, "Molière": 52.1}, {"distance_Å": 1.4, "r²SCAN": 17.02, "LDA": 15.14, "PBE0": 17.37, "ωB97M-V": 17.82, "Hartree–Fock": 20.88, "MP2": 16.51, "CCSD(T)": 17.57, "ZBL": 37.73, "Kr–C": 26.83, "Molière": 33.98}, {"distance_Å": 1.5, "r²SCAN": 8.744, "LDA": 7.068, "PBE0": 9.106, "ωB97M-V": 9.505, "Hartree–Fock": 12.41, "MP2": 8.402, "CCSD(T)": 9.298, "ZBL": 26.86, "Kr–C": 18.01, "Molière": 22.28}, {"distance_Å": 1.6, "r²SCAN": 3.471, "LDA": 1.964, "PBE0": 3.832, "ωB97M-V": 4.171, "Hartree–Fock": 6.89, "MP2": 3.292, "CCSD(T)": 4.008, "ZBL": 19.37, "Kr–C": 12.15, "Molière": 14.67}, {"distance_Å": 1.8, "r²SCAN": -1.771, "LDA": -3.005, "PBE0": -1.433, "ωB97M-V": -1.229, "Hartree–Fock": 1.084, "MP2": -1.659, "CCSD(T)": -1.294, "ZBL": 10.45, "Kr–C": 5.604, "Molière": 6.435}, {"distance_Å": 2.0, "r²SCAN": -3.401, "LDA": -4.429, "PBE0": -3.104, "ωB97M-V": -3.028, "Hartree–Fock": -1.138, "MP2": -3.126, "CCSD(T)": -3.007, "ZBL": 5.858, "Kr–C": 2.619, "Molière": 2.858}], "closest_approach": {"about": "The turning point of a head-on collision with that energy in the centre-of-mass frame, by interpolating each method's energies.", "values": [{"energy_eV": 1, "distance_Å": {"r²SCAN": 1.669, "LDA": 1.626, "PBE0": 1.681, "ωB97M-V": 1.691, "Hartree–Fock": 1.805, "MP2": 1.667, "CCSD(T)": 1.687, "ZBL": 2.677, "Kr–C": 2.257, "Molière": 2.262}, "formulas'_errors_in_%_of_r²SCAN's_distance": {"ZBL": 60.4, "Kr–C": 35.2, "Molière": 35.5}, "of_the_methods_but_Hartree–Fock": {"spread_in_%_of_r²SCAN's_distance": 3.9, "against_ZBL": "all stop the atoms closer together"}}, {"energy_eV": 3, "distance_Å": {"r²SCAN": 1.612, "LDA": 1.575, "PBE0": 1.621, "ωB97M-V": 1.63, "Hartree–Fock": 1.712, "MP2": 1.608, "CCSD(T)": 1.626, "ZBL": 2.246, "Kr–C": 1.964, "Molière": 1.988}, "formulas'_errors_in_%_of_r²SCAN's_distance": {"ZBL": 39.3, "Kr–C": 21.8, "Molière": 23.3}, "of_the_methods_but_Hartree–Fock": {"spread_in_%_of_r²SCAN's_distance": 3.4, "against_ZBL": "all stop the atoms closer together"}}, {"energy_eV": 10, "distance_Å": {"r²SCAN": 1.482, "LDA": 1.458, "PBE0": 1.487, "ωB97M-V": 1.493, "Hartree–Fock": 1.539, "MP2": 1.476, "CCSD(T)": 1.49, "ZBL": 1.815, "Kr–C": 1.65, "Molière": 1.693}, "formulas'_errors_in_%_of_r²SCAN's_distance": {"ZBL": 22.5, "Kr–C": 11.4, "Molière": 14.2}, "of_the_methods_but_Hartree–Fock": {"spread_in_%_of_r²SCAN's_distance": 2.3, "against_ZBL": "all stop the atoms closer together"}}, {"energy_eV": 30, "distance_Å": {"r²SCAN": 1.299, "LDA": 1.286, "PBE0": 1.301, "ωB97M-V": 1.304, "Hartree–Fock": 1.325, "MP2": 1.295, "CCSD(T)": 1.302, "ZBL": 1.467, "Kr–C": 1.372, "Molière": 1.429}, "formulas'_errors_in_%_of_r²SCAN's_distance": {"ZBL": 12.9, "Kr–C": 5.6, "Molière": 10.0}, "of_the_methods_but_Hartree–Fock": {"spread_in_%_of_r²SCAN's_distance": 1.4, "against_ZBL": "all stop the atoms closer together"}}, {"energy_eV": 100, "distance_Å": {"r²SCAN": 1.058, "LDA": 1.052, "PBE0": 1.058, "ωB97M-V": 1.059, "Hartree–Fock": 1.066, "MP2": 1.056, "CCSD(T)": 1.059, "ZBL": 1.135, "Kr–C": 1.082, "Molière": 1.15}, "formulas'_errors_in_%_of_r²SCAN's_distance": {"ZBL": 7.3, "Kr–C": 2.3, "Molière": 8.7}, "of_the_methods_but_Hartree–Fock": {"spread_in_%_of_r²SCAN's_distance": 0.7, "against_ZBL": "all stop the atoms closer together"}}, {"energy_eV": 300, "distance_Å": {"r²SCAN": 0.836, "LDA": 0.833, "PBE0": 0.836, "ωB97M-V": 0.837, "Hartree–Fock": 0.839, "MP2": 0.837, "CCSD(T)": 0.837, "ZBL": 0.872, "Kr–C": 0.838, "Molière": 0.906}, "formulas'_errors_in_%_of_r²SCAN's_distance": {"ZBL": 4.3, "Kr–C": 0.2, "Molière": 8.4}, "of_the_methods_but_Hartree–Fock": {"spread_in_%_of_r²SCAN's_distance": 0.5, "against_ZBL": "all stop the atoms closer together"}}, {"energy_eV": 1000, "distance_Å": {"r²SCAN": 0.603, "LDA": 0.602, "PBE0": 0.603, "ωB97M-V": 0.604, "Hartree–Fock": 0.604, "MP2": 0.604, "CCSD(T)": 0.604, "ZBL": 0.625, "Kr–C": 0.604, "Molière": 0.657}, "formulas'_errors_in_%_of_r²SCAN's_distance": {"ZBL": 3.5, "Kr–C": 0.0, "Molière": 8.9}, "of_the_methods_but_Hartree–Fock": {"spread_in_%_of_r²SCAN's_distance": 0.3, "against_ZBL": "all stop the atoms closer together"}}, {"energy_eV": 3000, "distance_Å": {"r²SCAN": 0.4253, "LDA": 0.4248, "PBE0": 0.4253, "ωB97M-V": 0.4254, "Hartree–Fock": 0.4256, "ZBL": 0.4385, "Kr–C": 0.4257, "Molière": 0.454}, "formulas'_errors_in_%_of_r²SCAN's_distance": {"ZBL": 3.1, "Kr–C": 0.1, "Molière": 6.7}, "of_the_methods_but_Hartree–Fock": {"spread_in_%_of_r²SCAN's_distance": 0.1, "against_ZBL": "all stop the atoms closer together"}}]}, "momentum_transfer_cross_section": {"about": "The classical scattering integral of 1 − cos θ over the impact area, at that energy in the centre-of-mass frame, by our own quadrature. A calculated curve counts only where it's positive, so the pair's attraction is left out. The nuclear stopping is the energy that the moving atom loses to one at rest, integrated over the impact area, and so is that area times half its loss in a head-on collision. It's for the elements' mean masses, and leaves out electronic stopping.", "values": [{"energy_eV": 100, "area_Å²": {"r²SCAN": 4.05, "LDA": 4.0, "PBE0": 4.05, "ωB97M-V": 4.06, "Hartree–Fock": 4.13, "MP2": 4.03, "CCSD(T)": 4.06, "ZBL": 4.72, "Kr–C": 4.26, "Molière": 4.74}, "formulas'_errors_in_%_of_r²SCAN's_area": {"ZBL": 16.7, "Kr–C": 5.3, "Molière": 17.2}, "nuclear_stopping": {"Cl on Pt": {"energy_in_the_laboratory_eV": 118, "eV_Å²": {"r²SCAN": 124.0, "ZBL": 145.0}}, "Pt on Cl": {"energy_in_the_laboratory_eV": 650, "eV_Å²": {"r²SCAN": 685.0, "ZBL": 799.0}}}}, {"energy_eV": 300, "area_Å²": {"r²SCAN": 2.6, "LDA": 2.58, "PBE0": 2.6, "ωB97M-V": 2.6, "Hartree–Fock": 2.62, "MP2": 2.6, "CCSD(T)": 2.61, "ZBL": 2.86, "Kr–C": 2.64, "Molière": 3.04}, "formulas'_errors_in_%_of_r²SCAN's_area": {"ZBL": 9.9, "Kr–C": 1.3, "Molière": 16.9}, "nuclear_stopping": {"Cl on Pt": {"energy_in_the_laboratory_eV": 355, "eV_Å²": {"r²SCAN": 240.0, "ZBL": 264.0}}, "Pt on Cl": {"energy_in_the_laboratory_eV": 1951, "eV_Å²": {"r²SCAN": 1320.0, "ZBL": 1450.0}}}}, {"energy_eV": 1000, "area_Å²": {"r²SCAN": 1.43, "LDA": 1.43, "PBE0": 1.43, "ωB97M-V": 1.43, "Hartree–Fock": 1.44, "MP2": 1.43, "CCSD(T)": 1.43, "ZBL": 1.52, "Kr–C": 1.42, "Molière": 1.68}, "formulas'_errors_in_%_of_r²SCAN's_area": {"ZBL": 6.4, "Kr–C": -0.8, "Molière": 17.6}, "nuclear_stopping": {"Cl on Pt": {"energy_in_the_laboratory_eV": 1182, "eV_Å²": {"r²SCAN": 441.0, "ZBL": 469.0}}, "Pt on Cl": {"energy_in_the_laboratory_eV": 6503, "eV_Å²": {"r²SCAN": 2420.0, "ZBL": 2580.0}}}}, {"energy_eV": 3000, "area_Å²": {"r²SCAN": 0.737, "LDA": 0.735, "PBE0": 0.736, "ωB97M-V": 0.737, "Hartree–Fock": 0.737, "ZBL": 0.785, "Kr–C": 0.737, "Molière": 0.861}, "formulas'_errors_in_%_of_r²SCAN's_area": {"ZBL": 6.5, "Kr–C": 0.1, "Molière": 16.9}, "nuclear_stopping": {"Cl on Pt": {"energy_in_the_laboratory_eV": 3545, "eV_Å²": {"r²SCAN": 680.0, "ZBL": 724.0}}, "Pt on Cl": {"energy_in_the_laboratory_eV": 19509, "eV_Å²": {"r²SCAN": 3740.0, "ZBL": 3980.0}}}}]}, "electronic_states": {"about": "In r²SCAN. The screening is the energy as a share of the bare nuclei's repulsion. The spin is the excess of electrons with one spin over those with the other, or 2S. Where S² is well over S(S + 1), the determinant mixes several spin states, and its spin needn't be the true ground state's. Other methods' spins are given where their lowest configuration's differs. A dipole is positive if the second atom's end is. The next configuration's energy is over the lowest's, and is given only where one that was run lies within 1 eV. It has to differ in its numbers of σ, π, δ or φ electrons, or of doubly filled orbitals.", "values": [{"distance_Å": 0.3, "screening": 0.121, "electrons": "35 σ, 40 π, 16 δ, 4 φ", "spin": 1, "S²": 0.76, "highest_filled_level_eV": -4.21, "dipole_D": 1.03, "starts_tried": 4}, {"distance_Å": 0.35, "screening": 0.0949, "electrons": "35 σ, 40 π, 16 δ, 4 φ", "spin": 1, "S²": 0.76, "highest_filled_level_eV": -3.66, "dipole_D": 1.94, "starts_tried": 5}, {"distance_Å": 0.4, "screening": 0.0751, "electrons": "35 σ, 40 π, 16 δ, 4 φ", "spin": 1, "S²": 0.75, "highest_filled_level_eV": -3.11, "dipole_D": 2.48, "starts_tried": 6}, {"distance_Å": 0.45, "screening": 0.0597, "electrons": "35 σ, 40 π, 16 δ, 4 φ", "spin": 1, "S²": 0.75, "highest_filled_level_eV": -2.73, "dipole_D": 2.69, "starts_tried": 6}, {"distance_Å": 0.5, "screening": 0.0479, "electrons": "35 σ, 40 π, 16 δ, 4 φ", "spin": 1, "S²": 0.75, "highest_filled_level_eV": -2.51, "dipole_D": 2.48, "starts_tried": 6}, {"distance_Å": 0.6, "screening": 0.032, "electrons": "35 σ, 40 π, 16 δ, 4 φ", "spin": 1, "S²": 0.75, "highest_filled_level_eV": -2.4, "dipole_D": 1.47, "starts_tried": 6}, {"distance_Å": 0.7, "screening": 0.0221, "electrons": "35 σ, 40 π, 16 δ, 4 φ", "spin": 1, "S²": 0.75, "highest_filled_level_eV": -3.19, "dipole_D": -1.1, "starts_tried": 7}, {"distance_Å": 0.8, "screening": 0.0151, "electrons": "35 σ, 40 π, 16 δ, 4 φ", "spin": 1, "S²": 0.75, "highest_filled_level_eV": -5.9, "dipole_D": 0.47, "starts_tried": 6}, {"distance_Å": 0.9, "screening": 0.0103, "electrons": "35 σ, 40 π, 16 δ, 4 φ", "spin": 1, "S²": 0.76, "highest_filled_level_eV": -6.3, "dipole_D": 1.19, "starts_tried": 6}, {"distance_Å": 1.0, "screening": 0.00695, "electrons": "36 σ, 39 π, 16 δ, 4 φ", "spin": 1, "S²": 0.75, "highest_filled_level_eV": -5.8, "dipole_D": 0.3, "next_configuration_eV": 0.66, "starts_tried": 6}, {"distance_Å": 1.1, "screening": 0.00469, "electrons": "36 σ, 39 π, 16 δ, 4 φ", "spin": 1, "S²": 0.76, "highest_filled_level_eV": -5.4, "dipole_D": 0.94, "starts_tried": 9}, {"distance_Å": 1.2, "screening": 0.00313, "electrons": "36 σ, 39 π, 16 δ, 4 φ", "spin": 1, "S²": 0.76, "highest_filled_level_eV": -5.19, "dipole_D": 1.23, "starts_tried": 9}, {"distance_Å": 1.3, "screening": 0.00203, "electrons": "36 σ, 39 π, 16 δ, 4 φ", "spin": 1, "S²": 0.76, "highest_filled_level_eV": -5.11, "dipole_D": 1.31, "starts_tried": 9}, {"distance_Å": 1.4, "screening": 0.00125, "electrons": "36 σ, 39 π, 16 δ, 4 φ", "spin": 1, "S²": 0.76, "highest_filled_level_eV": -5.13, "dipole_D": 1.29, "starts_tried": 12}, {"distance_Å": 1.5, "screening": 0.000687, "electrons": "36 σ, 39 π, 16 δ, 4 φ", "spin": 1, "S²": 0.76, "highest_filled_level_eV": -5.23, "dipole_D": 1.24, "starts_tried": 12}, {"distance_Å": 1.6, "screening": 0.000291, "electrons": "36 σ, 39 π, 16 δ, 4 φ", "spin": 1, "S²": 0.76, "highest_filled_level_eV": -5.37, "dipole_D": 1.22, "starts_tried": 13}, {"distance_Å": 1.8, "screening": -0.000167, "electrons": "36 σ, 39 π, 16 δ, 4 φ", "spin": 1, "S²": 0.76, "highest_filled_level_eV": -5.7, "dipole_D": 1.39, "next_configuration_eV": 0.85, "starts_tried": 14}, {"distance_Å": 2.0, "screening": -0.000356, "electrons": "36 σ, 39 π, 16 δ, 4 φ", "spin": 1, "S²": 0.77, "highest_filled_level_eV": -6.0, "dipole_D": 1.87, "next_configuration_eV": 0.37, "starts_tried": 18}]}, "convergence_with_the_basis": [{"distance_Å": 0.45, "r²SCAN_eV": {"double_zeta": 2556.8, "triple_zeta": 2534.0, "quadruple_zeta": 2530.8}, "triple_over_quadruple_in_%": 0.1}, {"distance_Å": 0.8, "r²SCAN_eV": {"double_zeta": 366.4, "triple_zeta": 360.5, "quadruple_zeta": 359.3}, "triple_over_quadruple_in_%": 0.3}, {"distance_Å": 1.3, "r²SCAN_eV": {"double_zeta": 31.1, "triple_zeta": 29.84, "quadruple_zeta": 29.68}, "triple_over_quadruple_in_%": 0.5}, {"distance_Å": 1.6, "r²SCAN_eV": {"double_zeta": 3.858, "triple_zeta": 3.471, "quadruple_zeta": 3.421}, "triple_over_quadruple_in_%": 1.5}], "against_VASP": {"about": "How close VASP's PAW files can come. These are other runs than those above: r²SCAN without spin and with Fermi smearing of 0.3 eV, for the pair and its atoms, so that both codes treat spin and occupations alike. The values are free energies. VASP had its PBE-made files, a cubic box of 11 Å and the stated cutoff. Its error is against PySCF with all electrons, and includes those of its frozen cores, its overlapping spheres, its cutoff and its box, and that of PySCF's basis. The box's reached 3.5% in tests with Cs, at 3 eV. VASP's error is given as a percentage only where the all-electron repulsion is over 3 eV. A null is a run that didn't converge or finish, as VASP's may not where its spheres overlap far.", "values": [{"distance_Å": 1.0, "all_electrons_eV": 132.8, "VASP_eV": {"Cl and Pt at 400 eV": 108.2, "Cl and Pt_pv at 400 eV": 124.8, "Cl_h and Pt_sv_GW at 900 eV": 120.3}, "error_in_%": {"Cl and Pt at 400 eV": -18.5, "Cl and Pt_pv at 400 eV": -6.0, "Cl_h and Pt_sv_GW at 900 eV": -9.4}}, {"distance_Å": 1.1, "all_electrons_eV": 81.46, "VASP_eV": {"Cl and Pt at 400 eV": 73.84, "Cl and Pt_pv at 400 eV": 79.39, "Cl_h and Pt_sv_GW at 900 eV": 77.08}, "error_in_%": {"Cl and Pt at 400 eV": -9.4, "Cl and Pt_pv at 400 eV": -2.5, "Cl_h and Pt_sv_GW at 900 eV": -5.4}}, {"distance_Å": 1.2, "all_electrons_eV": 49.9, "VASP_eV": {"Cl and Pt at 400 eV": 49.01, "Cl and Pt_pv at 400 eV": 49.14, "Cl_h and Pt_sv_GW at 900 eV": 48.72}, "error_in_%": {"Cl and Pt at 400 eV": -1.8, "Cl and Pt_pv at 400 eV": -1.5, "Cl_h and Pt_sv_GW at 900 eV": -2.4}}, {"distance_Å": 1.3, "all_electrons_eV": 29.94, "VASP_eV": {"Cl and Pt at 400 eV": 30.78, "Cl and Pt_pv at 400 eV": 29.33, "Cl_h and Pt_sv_GW at 900 eV": 29.77}, "error_in_%": {"Cl and Pt at 400 eV": 2.8, "Cl and Pt_pv at 400 eV": -2.1, "Cl_h and Pt_sv_GW at 900 eV": -0.6}}, {"distance_Å": 1.4, "all_electrons_eV": 17.11, "VASP_eV": {"Cl and Pt at 400 eV": 17.83, "Cl and Pt_pv at 400 eV": 16.58, "Cl_h and Pt_sv_GW at 900 eV": 17.13}, "error_in_%": {"Cl and Pt at 400 eV": 4.2, "Cl and Pt_pv at 400 eV": -3.1, "Cl_h and Pt_sv_GW at 900 eV": 0.1}}, {"distance_Å": 1.5, "all_electrons_eV": 8.833, "VASP_eV": {"Cl and Pt at 400 eV": 9.162, "Cl and Pt_pv at 400 eV": 8.466, "Cl_h and Pt_sv_GW at 900 eV": 8.846}, "error_in_%": {"Cl and Pt at 400 eV": 3.7, "Cl and Pt_pv at 400 eV": -4.2, "Cl_h and Pt_sv_GW at 900 eV": 0.1}}, {"distance_Å": 1.6, "all_electrons_eV": 3.554, "VASP_eV": {"Cl and Pt at 400 eV": 3.66, "Cl and Pt_pv at 400 eV": 3.343, "Cl_h and Pt_sv_GW at 900 eV": 3.549}, "error_in_%": {"Cl and Pt at 400 eV": 3.0, "Cl and Pt_pv at 400 eV": -6.0, "Cl_h and Pt_sv_GW at 900 eV": -0.2}}, {"distance_Å": 1.8, "all_electrons_eV": -1.715, "VASP_eV": {"Cl and Pt at 400 eV": -1.696, "Cl and Pt_pv at 400 eV": -1.773, "Cl_h and Pt_sv_GW at 900 eV": -1.725}}, {"distance_Å": 2.0, "all_electrons_eV": -3.41, "VASP_eV": {"Cl and Pt at 400 eV": -3.387, "Cl and Pt_pv at 400 eV": -3.425, "Cl_h and Pt_sv_GW at 900 eV": -3.411}}, {"distance_Å": 2.2, "all_electrons_eV": -3.614, "VASP_eV": {"Cl and Pt at 400 eV": -3.59, "Cl and Pt_pv at 400 eV": -3.606, "Cl_h and Pt_sv_GW at 900 eV": -3.606}}]}, "run_times": ["a free atom's levels in PySCF, in r²SCAN and then Hartree–Fock, to choose its frozen core, 2 runs (1 atoms): 2 to 10 s each on 16 vCPUs (AMD EPYC).", "all-electron runs of a free atom in PySCF: a search of its configurations in r²SCAN, and then LDA, PBE0, ωB97M-V, Hartree–Fock, MP2 and CCSD(T), 2 runs (1 atoms): 6 to 421 s each on 16 vCPUs (AMD EPYC).", "all-electron runs of the pair at each distance in PySCF: a search of its configurations in r²SCAN, and then LDA, PBE0, ωB97M-V, Hartree–Fock, MP2 and CCSD(T) (2 atoms): 3,522 s on 32 vCPUs (AMD EPYC).", "a search of the pair's configurations, in all-electron Hartree–Fock in PySCF (2 atoms): 1,082 s on 16 vCPUs (Intel Xeon).", "all-electron runs of a free atom in PySCF, from each high-spin filling of its s and d orbitals: r²SCAN, LDA, PBE0, ωB97M-V, Hartree–Fock, MP2 and CCSD(T) (1 atoms): 360 s on 16 vCPUs (AMD EPYC).", "all-electron r²SCAN single points without spin in PySCF, of the pair and its atoms (2 atoms): 129 s on 16 vCPUs (AMD EPYC)."]}